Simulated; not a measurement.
{"formula": "Sc3Zr2Fe2", "space_group": "C2/m", "property": "Bader charges", "method": {"name": "r²SCAN, with Bader's analysis of the density", "program": "our DFT code", "known_error": "In our tests on over 100 crystals, our DFT code's and VASP's mean charges of an element differed by 0.01 e in the median, and by about 0.3 e at most, in perchlorates, where our DFT code's match a calculation with all the electrons."}, "notes": ["A Bader charge is not an oxidation state: in a salt it's usually smaller, and in an alloy it also counts how the atoms share the space.", "Our own script averages the atoms' charges, and gives any maximum of the density on a bond between two like atoms of a non-metal or metalloid to those atoms.", "Electrons between the atoms, as in an electride, count as an atom's unless the density has a maximum there.", "The remaining notes are on the crystal's structure and ground state.", "r²SCAN puts the magnetic metals Cr, Fe and Co too low in energy beside many of their compounds, so one that has been made can seem unstable, most of all where that element is among its competing phases.", "r²SCAN can give a metal moments that are too large, or that the real one lacks, and can choose the wrong order."], "structure": {"cell": {"a": 11.319, "b": 3.461, "c": 7.83, "beta": 113.77}, "sites": [["Sc", "2a", 0, 0, 0], ["Sc", "4i", 0.1195, 0, 0.4374], ["Zr", "4i", 0.3421, 0, 0.1845], ["Fe", "4i", 0.3205, 0, 0.7928]], "relaxed_in": "r²SCAN", "starting_structure": "a calculated one from the Alexandria database"}, "values": {"mean_charges_e": {"Sc": 1.19, "Zr": 0.4, "Fe": -2.19}, "mean_basin_volumes_Å3": {"Sc": 13.8, "Zr": 23.2, "Fe": 26.2}}, "ground_state": {"method": "r²SCAN", "program": "our DFT code", "energy_above_hull_meV_per_atom": 148, "magnetic_order": "antiferromagnetic"}, "run_times": {"this_property": ["Our DFT code, r²SCAN single point with Bader charges (7 atoms, 756 k-points, spin-polarised): 73 s on 16 vCPUs (AMD EPYC)."]}}